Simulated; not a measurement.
{"formula": "Cs5Au2HCl", "space_group": "Cmcm", "property": "relaxed structure and formation energy", "method": {"name": "r²SCAN+rVV10", "program": "our DFT code"}, "notes": ["The values with spin–orbit coupling rest on a further run, with no atom moved. All the others leave it out. In our tests on six compounds, our DFT code and VASP differed by 0.01 eV per atom on average in the coupling's effect on the formation energy.", "The hull is built from a list of measured and predicted phases of these elements, in the same method. Most of those were relaxed by a learned potential and then loosely by DFT, which in a few left the potential's cell as it was.", "In our tests the cohesive energies of 22 transition metals missed by 0.4 eV per atom on average, and a compound carries its elements' errors in proportion.", "The states at the Fermi level are averaged over about 0.1 eV.", "A label such as Cs1 counts that element's sites, in the structure's order.", "The formation energy is relative to bcc Cs, fcc Au, H₂ molecules and Cl₂ molecules.", "Our list of phases has no other structure of this formula, so none was compared."], "structure": {"cell": {"a": 5.59, "b": 19.64, "c": 12.729}, "sites": [["Cs", "4a", 0, 0, 0], ["Cs", "4c", 0, 0.1296, 0.25], ["Cs", "4c", 0, 0.4707, 0.25], ["Cs", "8f", 0, 0.1951, 0.5953], ["Au", "8f", 0, 0.3856, 0.5606], ["H", "4c", 0, 0.9408, 0.25], ["Cl", "4c", 0, 0.2962, 0.25]], "relaxed_in": "r²SCAN+rVV10", "before_relaxation": {"source": "a calculated one from the Alexandria database", "space_group": "Cmc2_1", "cell": {"a": 5.143, "b": 20.878, "c": 15.414}, "sites": [["Cs", "4a", 0, 0.008, 0], ["Cs", "4a", 0, 0.1328, 0.2205], ["Cs", "4a", 0, 0.1782, 0.5847], ["Cs", "4a", 0, 0.216, 0.8866], ["Cs", "4a", 0, 0.4594, 0.269], ["Au", "4a", 0, 0.3622, 0.5305], ["Au", "4a", 0, 0.3908, 0.9105], ["H", "4a", 0, 0.0329, 0.6812], ["Cl", "4a", 0, 0.298, 0.2329]]}}, "values": {"formation_energy_eV_per_atom": -0.673, "energy_above_hull_meV_per_atom": 63, "cohesive_energy_eV_per_atom": 2.36, "band_gap_eV": 0.0, "states_at_fermi_level_per_eV_per_atom": 0.44, "unenhanced_sommerfeld_coefficient_mJ_per_K2_per_mol_of_atoms": 1.03, "density_g_per_cm3": 5.2, "volume_Å3_per_atom": 38.82, "magnetic_order": "none", "formation_energy_with_spin_orbit_eV_per_atom": -0.653, "band_gap_with_spin_orbit_eV": 0.0, "states_at_fermi_level_with_spin_orbit_per_eV_per_atom": 0.44, "dimensions_of_bonding": 3, "is_polar": false, "nearest_neighbours_Å": {"Cs–H": 2.86, "Cs–Cl": 3.27, "Cs–Au": 3.67}, "neighbours": {"Cs1": "2 H at 3.39 Å and 4 Au at 3.67 Å", "Cs2": "1 Cl at 3.27 Å and 4 Au at 3.70 Å", "Cs3": "2 H at 2.86 Å (156° apart), 1 Cl at 3.43 Å, 4 Au (2 at 3.71 and 2 at 4.29 Å) and 6 Cs (2 at 4.19 and 4 at 4.27 Å)", "Cs4": "1 H at 3.32 Å, 2 Cl at 3.42 Å and 3 Au (1 at 3.77 and 2 at 3.78 Å)", "Au": "9 Cs (8 at 3.67 to 3.78 and 1 at 4.29 Å)", "H": "6 Cs (2 at 2.86, 2 at 3.32 and 2 at 3.39 Å)", "Cl": "6 Cs (1 at 3.27, 4 at 3.42 and 1 at 3.43 Å) [ClCs₆ octahedron, angles 70 to 109°]"}, "shortest_distances_of_other_pairs_Å": {"Cs–Cs": 3.94}, "lowest_mixture_of_other_formulas": [{"formula": "Cs5Au3", "space_group": "P4/ncc", "share_of_atoms": 0.356, "formation_energy_eV_per_atom": -0.253, "structure_is_from": "Alexandria"}, {"formula": "CsCl", "space_group": "Pm-3m", "share_of_atoms": 0.222, "formation_energy_eV_per_atom": -2.341, "structure_is_from": "the Materials Project"}, {"formula": "CsH", "space_group": "Pm-3m", "share_of_atoms": 0.222, "formation_energy_eV_per_atom": -0.3, "structure_is_from": "the Materials Project"}, {"formula": "Cs5Au4", "space_group": "Pnma", "share_of_atoms": 0.2, "formation_energy_eV_per_atom": -0.295, "structure_is_by_analogy": true}], "energy_above_that_mixture_meV_per_atom": 63}, "notes_on_the_results": {"notes": ["DFT reaches this structure both by itself and after a learned potential has taken the relaxation's first steps. No distortion of lower symmetry was looked for, except any that an order of spins or orbitals brings, so the crystal may be unstable against one.", "The crystal's relaxation began in space group Cmc2_1 with 18 atoms in the primitive cell, and ended within 0.03 Å of the higher symmetry of space group Cmcm.", "The CsH in the mixture lies 7 meV per atom below a measured form, which is in space group Fm-3m (COD 9008622).", "No lower state came from starting with parallel or opposed spins."], "on_the_method": {"known_error": "On compounds with a large volume per atom in our tests, it missed measured formation enthalpies by 0.06 eV per atom and volumes by 1.7% on average. Its competing phases and elements may have used any of our builds. Put on one zero, their energies agreed within 0.13 meV per atom in nine of ten, but about one magnetic run in fifty ended in another state."}}, "run_times": {"relaxation_and_ground_state": ["The learned potential PET-MAD, first guess at the structure, which DFT may not use (18 atoms): 19 s on 4 vCPUs (AMD EPYC).", "Our DFT code, r²SCAN+rVV10 single point, 10 runs: from 15 s (18 atoms, 60 k-points, light settings) to 1.8 min (18 atoms, 60 k-points, spin-polarised, light settings) on 16 vCPUs (Intel Xeon), summing to 6.7 min.", "Our DFT code, r²SCAN+rVV10 relaxation, 5 runs (18 atoms): from 13 s (45 k-points, 2 steps) to 76 s (81 k-points, 10 steps) on 16 vCPUs (Intel Xeon), summing to 3.1 min.", "Our DFT code, r²SCAN+rVV10 single point with band energies (18 atoms, 81 k-points, bands at 81 k-points): 65 s on 16 vCPUs (Intel Xeon).", "Our DFT code, r²SCAN+rVV10 single point with density of states (18 atoms, 48 k-points, 384-point k-mesh for the density of states): 46 s on 16 vCPUs (Intel Xeon).", "Our DFT code, r²SCAN+rVV10+SOC single point with density of states (18 atoms, 48 k-points, 384-point k-mesh for the density of states): 2.5 min on 16 vCPUs (Intel Xeon).", "Together these used 3.8 vCPU-hours."]}}